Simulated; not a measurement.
{"fragment": "C", "formula": "C", "covered_by": "CH*, 8 in the cell, or 7.8 a nm²", "face": "Ir(111)", "about": "Part of a network of reactions for the thermal atomic layer deposition of Ir on itself. The slab was cut from the crystal at rev-vdW-DF2's lattice (a = 3.859 Å), and is 11.1 Å thick, with its lowest 67% of atoms held. In rev-vdW-DF2's tests of this slab with Cl, CO and an adatom, a finer k-mesh than the energies' moved an energy of adsorption by up to 0.02 eV (1.0%), a wider cell (where the site was the same) by 0.05 eV (2.3%), and more held layers by 0.06 eV (2.9%), where the percentages are of those energies' mean size.", "method": "Plane-wave PAW DFT in our DFT code. rev-vdW-DF2 made the structures and vibrations, from starts that learned potentials proposed, and r²SCAN+rVV10, optB88-vdW and RPBE are single points on those structures. optB88-vdW is close kin to rev-vdW-DF2, so their agreement shows little. RPBE has no dispersion, so it binds large fragments too weakly, to the slab and to each other. A star marks what is adsorbed. Energies are electronic, with no zero-point energy unless they say so. PET-MAD ran with D3 dispersion. The slab is Ir96, with its lowest 64 atoms held, in a cell of 1.03 nm² by 27.5 Å, with a dipole correction. Its k-mesh is 2×2 shifted for structures and 3×3 shifted for energies, which are extrapolated from a Gaussian smearing of 0.2 eV. Each energy had a search for lower electronic states. rev-vdW-DF2's also tested for a magnet, and the other methods have spin only where it found one. In a bond or a structure the slab's atoms are marked (s) and the layer's (l), and z is from the slab's highest atom under the layer alone. Atoms count as bonded within 1.22 times the sum of their covalent radii plus 0.1 Å, and hollows of different stacking aren't told apart. Wavenumbers are with the slab held still, so by the reduced mass the stretch of a bond to one of its atoms is too low, by up to about half where that atom is much the lighter. The layer is held still too, so the stretch of a heavy atom's bond to one of its light atoms can be several times too low. The layer's copies are spectators, and whatever the equation names is added to them. Every structure has that same count, which stay whole on the slab but are arranged anew, and its energy is taken against the layer alone, as its own search arranged it, which needn't be the lowest way. What is added can squeeze the spectators into the rest of a small cell, which can cost more than on a wide face at this coverage. Only a metal atom that is added, bare or in a complex, may bond to spectators, and not if one of its ligands is their like. Any other bond to one counts as another species, and so as another step. Whether such a layer would form, or last at a process's temperature, isn't tested here.", "the_layer_alone_in_rev-vdW-DF2": {"copies_by_their_bonds": {"C to 3 Ir": 8}}, "known_errors": ["Against 9 binding energies of H, O and small molecules on Ru, Rh and Ir, derived from measurements, the mean absolute error was 0.33 eV (29% of the mean size) in rev-vdW-DF2, 0.49 (43%) in r²SCAN+rVV10, 0.33 (29%) in optB88-vdW and 0.29 (25%) in RPBE. In rev-vdW-DF2, all of them were too strong. RPBE's error is mostly that of NH₃ and two alkanes, which it binds too weakly or not at all. In rev-vdW-DF2, 7 differences between them of over 0.2 eV (0.61 on average) were 25% off, and 100% had the right sign. So rev-vdW-DF2 missed our pass mark (0.2 eV and 25%, with differences under 50% off and 85% right in sign). Trends between faces are barely tested. No measured case had a halogen, a precursor or a large ligand, or was on Mo or a compound.", "That check is of clean faces. Among spectators only two values were checked, water's binding among O on Ru and CO's barrier to burning among O on Rh (with 0.44 of a layer, against the measured 0.5), and the mean absolute error was 0.18 eV (20% of the mean size) in rev-vdW-DF2, 0.33 (37%) in r²SCAN+rVV10, 0.18 (21%) in optB88-vdW and 0.27 (30%) in RPBE. These are too few for a pass.", "A lower arrangement may exist. A fragment that is no step's reactant has seldom had such a start.", "Of 161 random states and tops on covered faces, a search twice as long from another seed found one lower by over 0.1 eV for 29 (18%), by 1.12 eV at most, and only a higher one for 25. It found one for 1 of the 2 that had none.", "In 14 random cases with no spin in the narrower cells, VASP's r²SCAN+rVV10 gave the saddles' heights over their two ends within 0.008 eV of this program's on average (1.0% of their mean size), and 0.04 eV at worst."], "search": "The learned potential PET-MAD relaxed 56 starts, and then 64 changes to the lowest. Some were set aside, as two spectators came within bonding distance (2 starts). Another learned potential relaxed the lowest again. DFT relaxed 4 of the proposed structures.", "reaction": "CH4(g) → C* + 2 H2(g)", "its_energy_eV": {"covered": {"rev-vdW-DF2": 2.24, "r²SCAN+rVV10": 2.32, "optB88-vdW": 2.35, "RPBE": 2.67, "range": "0.43 eV, 18% of their mean size (0.11 eV without RPBE)", "signs": "agree"}, "clean": {"rev-vdW-DF2": 1.38, "r²SCAN+rVV10": 1.4, "optB88-vdW": 1.46, "RPBE": 1.74}}, "rise_from_the_clean_face_eV": {"rev-vdW-DF2": 0.86, "r²SCAN+rVV10": 0.92, "optB88-vdW": 0.89, "RPBE": 0.93, "range": "0.07 eV, 8% of their mean size (0.06 eV without RPBE)", "signs": "agree"}, "in_rev-vdW-DF2": {"bonded": "C to 3 Ir", "bonded_on_the_clean_face": "C to 3 Ir", "bonds_to_the_slab_Å": {"C1–Ir(s)": [1.92, 1.93, 1.99]}, "bader_charge_e": -0.46, "work_function_eV": {"the_layer_alone": 4.19, "with_it": 4.19}, "wavenumbers_cm-1": "478 529 622", "to_the_nearest_spectators_Å": ["C1–C(l) 3.26", "C1–C(l) 4.14", "C1–C(l) 4.54"], "structure_Å": "C1 0.00 0.00 0.96; Ir(s) -1.47 -0.85 -0.08; Ir(s) 1.30 -0.85 -0.19; Ir(s) -0.05 1.54 -0.18; C(l) -2.81 -1.63 1.22; C(l) -2.80 3.03 1.22; C(l) 3.96 2.21 1.14"}, "run_times": ["a search for a fragment's layers with the learned potential PET-MAD (136 atoms): 1,180 s on 16 vCPUs (AMD EPYC).", "anneals by molecular dynamics, and relaxations with a learned potential, and not DFT (112 atoms): 98 s on one shared H100.", "relaxations with a learned potential, and not DFT, 2 runs (112 to 113 atoms): 1 s each on one shared H100.", "rev-vdW-DF2 relaxation of a slab in our DFT code, 8 runs (112 to 113 atoms): 75 to 187 s each on 16 vCPUs (AMD EPYC, Intel Xeon).", "rev-vdW-DF2 single point on a slab in our DFT code, with a search for lower electronic states, 3 runs (112 to 113 atoms): 88 to 472 s each on 16 vCPUs (AMD EPYC, Intel Xeon).", "a search for a fragment's poses with the learned potential PET-MAD (97 atoms): 49 s on 16 vCPUs (AMD EPYC).", "a search for a fragment's poses among spectators with the learned potential PET-MAD (113 atoms): 233 s on 16 vCPUs (AMD EPYC).", "r²SCAN+rVV10 single point on a slab in our DFT code, with a search for lower electronic states, 2 runs (112 to 113 atoms): 234 to 236 s each on 16 vCPUs (AMD EPYC).", "optB88-vdW single point on a slab in our DFT code, with a search for lower electronic states, 2 runs (112 to 113 atoms): 85 to 122 s each on 16 vCPUs (AMD EPYC, Intel Xeon).", "RPBE single point on a slab in our DFT code, with a search for lower electronic states, 2 runs (112 to 113 atoms): 56 to 67 s each on 16 vCPUs (AMD EPYC).", "rev-vdW-DF2 force constants of an adsorbate by finite differences in our DFT code (113 atoms): 172 s on 16 vCPUs (AMD EPYC)."]}